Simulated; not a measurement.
{"formula": "MoCr3N", "space_group": "Pm-3m", "property": "relaxed structure and formation energy", "method": {"name": "r²SCAN", "program": "dft", "known_error": "On magnetic metals in our tests, it missed measured formation enthalpies by 0.08 eV per atom and volumes by 2% on average. Its competing phases and elements may have used any of our builds. Put on one zero, their energies agreed within 0.13 meV per atom in nine of ten, but about one magnetic run in fifty ended in another state."}, "notes": ["A learned potential took the relaxation's first steps, and DFT finished it. No distortion of lower symmetry was looked for, except any that an order of spins or orbitals brings, so the crystal may be unstable against one.", "The hull is built from a list of measured and predicted phases of these elements, in the same method. Most of those were relaxed by a learned potential and then loosely by DFT, which in a few left the potential's cell as it was.", "In our tests the cohesive energies of 22 transition metals missed by 0.4 eV per atom on average, and a compound carries its elements' errors in proportion.", "The states at the Fermi level are averaged over about 0.1 eV.", "The formation energy is relative to bcc Mo, antiferromagnetic bcc Cr and N₂ molecules.", "Our list of phases has no other structure of this formula, so none was compared.", "r²SCAN can give a metal moments that are too large, or that the real one lacks, and can choose the wrong order."], "structure": {"cell": {"a": 3.872}, "sites": [["Mo", "1a", 0, 0, 0], ["Cr", "3c", 0, 0.5, 0.5], ["N", "1b", 0.5, 0.5, 0.5]], "relaxed_in": "r²SCAN", "before_relaxation": {"source": "a calculated one from the Alexandria database", "space_group": "Pm-3m", "cell": {"a": 3.845}, "sites": [["Mo", "1a", 0, 0, 0], ["Cr", "3c", 0, 0.5, 0.5], ["N", "1b", 0.5, 0.5, 0.5]]}}, "values": {"formation_energy_eV_per_atom": -0.025, "energy_above_hull_meV_per_atom": 319, "cohesive_energy_eV_per_atom": 4.2, "band_gap_eV": 0.0, "states_at_fermi_level_per_eV_per_atom": 0.48, "unenhanced_sommerfeld_coefficient_mJ_per_K2_per_mol_of_atoms": 1.14, "density_g_per_cm3": 7.61, "volume_Å3_per_atom": 11.61, "magnetic_order": "antiferromagnetic", "kind_of_order_is_decided_in_this_method": true, "net_moment_μB_per_formula_unit": 0.0, "dimensions_of_bonding": 3, "is_polar": false, "nearest_neighbours_Å": {"Cr–N": 1.94, "Mo–Cr": 2.74}, "neighbours": {"Mo": "12 Cr at 2.74 Å [cuboctahedron]", "Cr": "2 N at 1.94 Å (180° apart), 4 Mo at 2.74 Å and 8 Cr at 2.74 Å", "N": "6 Cr at 1.94 Å [NCr₆ octahedron]"}, "shortest_distances_of_other_pairs_Å": {"Mo–Mo": 3.87}, "lowest_mixture_of_other_formulas": [{"formula": "CrN", "space_group": "Fm-3m", "share_of_atoms": 0.4, "formation_energy_eV_per_atom": -0.862, "structure_is_from": "the Materials Project"}, {"formula": "Cr", "share_of_atoms": 0.4}, {"formula": "Mo", "share_of_atoms": 0.2}], "energy_above_that_mixture_meV_per_atom": 319}, "run_times": {"relaxation_and_ground_state": ["The learned potential PET-OMat, first guess at the structure, which DFT may not use (5 atoms): 9 s on 4 vCPUs (AMD EPYC).", "r²SCAN single point, 3 runs (5 atoms, spin-polarised): from 14 s (864 k-points, light settings) to 18 s (686 k-points, light settings) on 4 vCPUs (Intel Xeon), summing to 47 s.", "r²SCAN relaxation (5 atoms, 686 k-points, spin-polarised, 6 steps): 12 s on 4 vCPUs (Intel Xeon).", "r²SCAN relaxation, 3 runs (10 atoms, spin-polarised): from 14 s (7×7×7 k-mesh, 9 steps) to 30 s (384 k-points, 11 steps) on 16 vCPUs, summing to 68 s.", "r²SCAN single point, 17 runs: from 5 s (5 atoms, 686 k-points, light settings) to 50 s (5 atoms, 686 k-points, spin-polarised, light settings) on 4 vCPUs (Intel Xeon), summing to 6.0 min.", "r²SCAN single point, 2 runs (10 atoms, 9×9×9 k-mesh, spin-polarised): 7 to 10 s each on 16 vCPUs.", "r²SCAN single point with band energies (10 atoms, 9×9×9 k-mesh, bands at 189 k-points, spin-polarised): 13 s on 16 vCPUs (AMD EPYC).", "Together these used 55 vCPU-minutes."]}}